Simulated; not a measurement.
{"fragment": "Ru(CO)5", "formula": "RuC5O5", "covered_by": "H*, 26 in the cell, or 16.1 a nm²", "face": "RuAl(100)", "about": "Part of a network of reactions for the thermal atomic layer deposition of RuAl on itself. The slab was cut from the crystal at rev-vdW-DF2's lattice (a = 2.993 Å), and is 8.8 Å thick, with its lowest 57% of atoms held and Al outermost. In rev-vdW-DF2 it had the lowest surface energy of 8 endings of 5 low-index faces that aren't polar, each in its smallest cell, at chemical potentials midway between those of the film's equilibria with its two neighbouring solids. In rev-vdW-DF2's tests of this slab with Cl, CO and an adatom, a finer k-mesh than the energies' moved an energy of adsorption by up to 0.02 eV (0.9%), a wider cell (where the site was the same) by 0.02 eV (0.9%), and more held layers by 0.02 eV (1.2%), where the percentages are of those energies' mean size.", "method": "Plane-wave PAW DFT in our DFT code. rev-vdW-DF2 made the structures and vibrations, from starts that learned potentials proposed, and r²SCAN+rVV10, optB88-vdW and RPBE are single points on those structures. optB88-vdW is close kin to rev-vdW-DF2, so their agreement shows little. RPBE has no dispersion, so it binds large fragments too weakly, to the slab and to each other. A star marks what is adsorbed. Energies are electronic, with no zero-point energy unless they say so. PET-MAD ran with D3 dispersion. The slab is Al72Ru54, with its lowest 72 atoms held, in a cell of 1.61 nm² by 30 Å, with a dipole correction. Its k-mesh is 2×2 shifted for structures and 3×3 for energies, which are extrapolated from a Gaussian smearing of 0.2 eV. Each energy had a search for lower electronic states. rev-vdW-DF2's also tested for a magnet, and the other methods have spin only where it found one. In a bond or a structure the slab's atoms are marked (s) and the layer's (l), and z is from the slab's highest atom under the layer alone. Atoms count as bonded within 1.22 times the sum of their covalent radii plus 0.1 Å, and hollows of different stacking aren't told apart. Wavenumbers are with the slab held still, so by the reduced mass the stretch of a bond to one of its atoms is too low, by up to about half where that atom is much the lighter. The layer is held still too, so the stretch of a heavy atom's bond to one of its light atoms can be several times too low. The layer's copies are spectators, and whatever the equation names is added to them. Every structure has that same count, which stay whole on the slab but are arranged anew, and its energy is taken against the layer alone, as its own search arranged it, which needn't be the lowest way. What is added can squeeze the spectators into the rest of a small cell, which can cost more than on a wide face at this coverage. Only a metal atom that is added, bare or in a complex, may bond to spectators, and not if one of its ligands is their like. Any other bond to one counts as another species, and so as another step. Whether such a layer would form, or last at a process's temperature, isn't tested here.", "the_layer_alone_in_rev-vdW-DF2": {"copies_by_their_bonds": {"H to 1 Ru": 15, "H to 1 Al": 11}}, "known_errors": ["Against 9 binding energies of H, O and small molecules on Ru, Rh and Ir, derived from measurements, the mean absolute error was 0.33 eV (29% of the mean size) in rev-vdW-DF2, 0.49 (43%) in r²SCAN+rVV10, 0.33 (29%) in optB88-vdW and 0.29 (25%) in RPBE. In rev-vdW-DF2, all of them were too strong. RPBE's error is mostly that of NH₃ and two alkanes, which it binds too weakly or not at all. In rev-vdW-DF2, 7 differences between them of over 0.2 eV (0.61 on average) were 25% off, and 100% had the right sign. So rev-vdW-DF2 missed our pass mark (0.2 eV and 25%, with differences under 50% off and 85% right in sign). Trends between faces are barely tested. No measured case had a halogen, a precursor or a large ligand, or was on Mo or a compound.", "In all 26 whole reactions that were checked against tabulated enthalpies (of metal halides, carbonyls and RuO₄), all four methods put the way from the gaseous precursor to the film too far uphill, by a mean 1.6 to 1.9 eV a molecule (47% to 57% of the mean size). Their spread doesn't show this error, and how it's shared among the steps is unknown.", "That check is of clean faces. Among spectators only two values were checked, water's binding among O on Ru and CO's barrier to burning among O on Rh (with 0.44 of a layer, against the measured 0.5), and the mean absolute error was 0.18 eV (20% of the mean size) in rev-vdW-DF2, 0.33 (37%) in r²SCAN+rVV10, 0.18 (21%) in optB88-vdW and 0.27 (30%) in RPBE. These are too few for a pass.", "A lower arrangement may exist. A fragment that is no step's reactant has seldom had such a start.", "Of 161 random states and tops on covered faces, a search twice as long from another seed found one lower by over 0.1 eV for 29 (18%), by 1.12 eV at most, and only a higher one for 25. It found one for 1 of the 2 that had none.", "In 14 random cases with no spin in the narrower cells, VASP's r²SCAN+rVV10 gave the saddles' heights over their two ends within 0.008 eV of this program's on average (1.0% of their mean size), and 0.04 eV at worst."], "search": "The learned potential PET-MAD relaxed 56 starts, and then 32 changes to the lowest. The starts brought the free molecule down onto the layer or into a hole in it, or took its poses from the clean face, so a lower form may lie behind a barrier. Some were set aside, as it bonded to a spectator (1 start); it broke up (1 start). Another learned potential relaxed the lowest again. DFT relaxed 5 of the proposed structures.", "reaction": "Ru(CO)5(g) → Ru(CO)5*", "its_energy_eV": {"covered": {"rev-vdW-DF2": -2.64, "r²SCAN+rVV10": -3.17, "optB88-vdW": -2.53, "RPBE": -0.6, "range": "2.57 eV, 115% of their mean size (0.64 eV without RPBE)", "signs": "agree"}, "clean": {"rev-vdW-DF2": -2.18, "r²SCAN+rVV10": -2.3, "optB88-vdW": -2.15, "RPBE": -0.41}}, "rise_from_the_clean_face_eV": {"rev-vdW-DF2": -0.46, "r²SCAN+rVV10": -0.86, "optB88-vdW": -0.38, "RPBE": -0.19, "range": "0.67 eV, 142% of their mean size (0.48 eV without RPBE)", "signs": "agree"}, "entrance": "PET-MAD pressed the molecule through the layer onto the slab and lifted it off in several ways, and DFT relaxed only the highest point of the lowest one or two, with the height of its centre held and springs that keep its bonds from stretching far, which can raise it. A point whose layer then moved by over 0.8 Å is passed over, so the easiest way in may be lower. It lay 2.4 Å from the slab, and at -0.61 eV against the free molecule in rev-vdW-DF2. So no clear barrier over the gas was seen, but the potential may hide one further in. In rev-vdW-DF2 it takes 0.6 eV/Å to hold it there, so it's on a steep slope, and the top lies elsewhere.", "in_rev-vdW-DF2": {"bonded": "Ru to 2 Al; C to 4 Al and 1 Ru (×2); O to 2 Al (×2)", "bonded_on_the_clean_face": "Ru to 2 Al; C to 4 Al and 1 Ru (×2); O to 2 Al (×2)", "bonds_to_the_slab_Å": {"Ru1–Al(s)": [2.71, 2.71], "C6–Al(s)": [2.14, 2.14, 2.38, 2.38], "C6–Ru(s)": [2.15], "O7–Al(s)": [1.96, 1.96], "C8–Ru(s)": [2.08], "C8–Al(s)": [2.18, 2.18, 2.33, 2.33], "O9–Al(s)": [1.96, 1.96]}, "own_bonds_Å": {"Ru1–C2": 1.94, "C2–O3": 1.15, "Ru1–C4": 1.94, "C4–O5": 1.15, "Ru1–C6": 2.05, "C6–O7": 1.44, "Ru1–C8": 2.09, "C8–O9": 1.43, "Ru1–C10": 1.98, "C10–O11": 1.14}, "bader_charge_e": -3.86, "bader_charges_e": {"Ru1": 0.61, "C2": 0.96, "O3": -1.08, "C4": 0.97, "O5": -1.08, "C6": -0.81, "O7": -1.31, "C8": -0.72, "O9": -1.31, "C10": 0.99, "O11": -1.09}, "work_function_eV": {"the_layer_alone": 5.49, "with_it": 5.3}, "wavenumbers_cm-1": "27 38 59 71 80 85 108 129 153 241 267 333 342 381 391 393 420 433 441 453 477 488 496 522 535 586 606 638 899 926 2016 2024 2066", "to_the_nearest_spectators_Å": ["O9–H(l) 2.27", "O7–H(l) 2.27", "C8–H(l) 2.88"], "structure_Å": "Ru1 0.00 0.00 2.14; C2 -1.64 -0.33 3.12; O3 -2.65 -0.54 3.63; C4 0.28 1.65 3.13; O5 0.46 2.65 3.65; C6 0.97 -0.96 0.61; O7 1.93 -1.92 1.08; C8 -0.96 0.98 0.57; O9 -1.91 1.92 1.09; C10 1.06 -1.04 3.46; O11 1.66 -1.64 4.22; Al(s) -1.05 -1.10 -0.09; Al(s) 1.11 1.06 -0.09; Ru(s) 1.03 -1.02 -1.54; Al(s) 3.17 -1.20 -0.26; Al(s) 1.21 -3.15 -0.26; Ru(s) -1.00 1.01 -1.52; Al(s) -1.18 3.15 -0.25; Al(s) -3.14 1.19 -0.25; H(l) -3.33 3.35 0.06; H(l) 3.37 -3.36 0.06; H(l) -3.11 -0.92 0.25"}, "run_times": ["a search for a fragment's layers with the learned potential PET-MAD (164 atoms): 2,407 s on 16 vCPUs (Intel Xeon).", "anneals by molecular dynamics, and relaxations with a learned potential, and not DFT (152 atoms): 103 s on one shared H100.", "relaxations with a learned potential, and not DFT, 2 runs (152 to 163 atoms): 1 to 3 s each on one shared H100.", "rev-vdW-DF2 relaxation of a slab in our DFT code, 9 runs (152 to 163 atoms): 57 to 1,644 s each on 16 vCPUs (AMD EPYC, Intel Xeon).", "rev-vdW-DF2 single point on a slab in our DFT code, with a search for lower electronic states, 5 runs (152 to 163 atoms): 43 to 741 s each on 16 vCPUs (AMD EPYC, Intel Xeon).", "a search for a fragment's poses with the learned potential PET-MAD (137 atoms): 2,208 s on 16 vCPUs (AMD EPYC).", "a search for a fragment's poses among spectators with the learned potential PET-MAD (163 atoms): 1,342 s on 16 vCPUs (Intel Xeon).", "r²SCAN+rVV10 single point on a slab in our DFT code, with a search for lower electronic states, 3 runs (152 to 163 atoms): 300 to 619 s each on 16 vCPUs (AMD EPYC, Intel Xeon).", "optB88-vdW single point on a slab in our DFT code, with a search for lower electronic states, 3 runs (152 to 163 atoms): 168 to 685 s each on 16 vCPUs (Intel Xeon).", "RPBE single point on a slab in our DFT code, with a search for lower electronic states, 3 runs (152 to 163 atoms): 76 to 173 s each on 16 vCPUs (AMD EPYC, Intel Xeon).", "rev-vdW-DF2 force constants of an adsorbate by finite differences in our DFT code, 2 runs (163 atoms): 1,112 to 1,285 s each on 16 vCPUs (AMD EPYC, Intel Xeon).", "rev-vdW-DF2 relaxation with a molecule's height held in our DFT code, with the learned potential PET-MAD choosing the steps (163 atoms): 345 s on 16 vCPUs (AMD EPYC)."]}